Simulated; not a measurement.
{"formula": "Au2Al2Se3S", "space_group": "C2", "property": "band gap", "method": {"name": "HSE06, without phonons or spin–orbit coupling, but for the values that name the coupling", "program": "dft", "known_error": "In our tests on 150 semiconductors to which it gave 1 to 4 eV, HSE06 missed the measured gap by 0.3 eV on average, and was up to about 1 eV too narrow in ionic ones."}, "notes": ["HSE06's band edges were sought on its k-mesh, at points where the ground state's bands lie at or near their edges, and where its own levels pointed to a narrower gap. So a place that symmetry doesn't fix is usually taken from those bands, and is only rough.", "The change that spin–orbit coupling makes to the gap is from HSE06 made self-consistent with it.", "In our tests on 16 gaps under 4 eV, HSE06 with the coupling was 0.2 eV narrower than measured on average, and it can be 1 eV narrower in an ionic crystal.", "Coordinates of k are in the reciprocal axes of the conventional cell."], "caution": "The crystal's structure or ground state is in some doubt; see the notes after the results.", "values": {"band_gap_eV": 2.72, "gap_type": "indirect", "valence_top_at": "zone-boundary point k = (1, 0, 0)", "conduction_bottom_at": "near k = (0, 0.06, 0)", "least_direct_gap_eV": 3.02, "least_direct_gap_at": "Γ", "band_gap_with_spin_orbit_eV": 2.6, "least_direct_gap_with_spin_orbit_eV": 2.9}, "structure": {"cell": {"a": 12.043, "b": 6.035, "c": 6.051, "beta": 120.71}, "sites": [["Au", "4c", 0.1336, 0, 0.7024], ["Al", "4c", 0.1249, 0.4893, 0.3547], ["Se", "2a", 0, 0.7211, 0], ["Se", "4c", 0.226, 0.1908, 0.2524], ["S", "2b", 0, 0.3138, 0.5]], "relaxed_in": "r²SCAN", "starting_structure": "a calculated one from the Open Quantum Materials Database"}, "ground_state": {"method": "r²SCAN", "program": "dft", "energy_above_hull_meV_per_atom": 95, "band_gap_eV": 2.28, "band_gap_with_spin_orbit_eV": 2.14, "magnetic_order": "none"}, "notes_on_the_results": {"notes": ["The remaining notes are on the crystal's structure and ground state.", "The crystal's relaxation moved far from the starting structure."]}, "run_times": {"this_property": ["HSE06 single point with band energies, 2 runs (8 atoms): 7 s (3×3×3 k-mesh, bands at 3 k-points) and 13 s (60 k-points, bands at 7 k-points) on 16 vCPUs (AMD EPYC).", "HSE06+SOC single point with band energies (8 atoms, 3×3×3 k-mesh, bands at 3 k-points): 3.6 min on 16 vCPUs (Intel Xeon).", "Together these used 63 vCPU-minutes."]}}